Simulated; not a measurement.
{"film": "amorphous In–Zn oxide (In:Zn = 2:1)", "defect": "an oxygen vacancy", "method": "Plane-wave PAW DFT in VASP 6.6.1, with the potentials In_d, Ga_d_GW, Zn, O and H, at 450 eV, in a periodic amorphous cell of about 72 metal atoms, made self-consistent at the one k-point (¼, ¼, ¼). Each run begins with a rough one in PBEsol, which in a charged cell gives a BRMIX warning, as it starts from neutral atoms. Every run is a single point at a structure that r²SCAN relaxed in our DFT code, in a cell that a learned potential had quenched. A defect's structure is a minimum from a search about one site. It needn't be the lowest there, nor its charge the stable one. The cell has one defect for about 100 O, and a uniform background cancels any charge. Its O are matched to the perfect film's by the least movement, which also names any vacant site, and a distance from the defect is from the nearest of that site and its H. The O K edge is the absorption of X-rays by one O's 1s electron, in the dipole approximation, as the mean of three polarisations. The cell is made self-consistent, without spin, with a whole 1s electron or half of one taken from that O and from the cell, in the meta-GGA r²SCAN or LAK. With that density held, the empty levels are found at four special k-points. A line's energy is its level, plus the cost in total energy of the whole hole in the same functional, plus one constant for each method, which puts crystalline ZnO's highest peak at 537.6 eV, the median of seven published spectra, which span 1.1 eV. Lines are Gaussians, 1 eV wide at half height, and there are no vibrations or excitations of a second electron. Everything is for 528 to 548 eV. The edge is where the cross-section first reaches 0.25 Mb, the mean energy is weighted by it, and a peak is a maximum that stands out by 3% of the highest. An initial-state shift is the depth of r²SCAN's 1s level with no hole, less the mean in the perfect cell. For that, the levels of the half of the atoms that lie furthest from the defect are aligned with the perfect cell's. The O is the hydroxyl's, or at a vacancy the one within 4 Å whose level the vacancy changes most, up or down. It's compared with the O at the same site of the perfect film. A film's spectrum would be the mean over all its O. The initial-state shifts aren't corrected for the charged defect's periodic images or background. In, Ga and Zn count as bonded to O within 2.65, 2.35 and 2.5 Å, and to H within 2.45, 2.2 and 2.25, and H to O within 1.3.", "film's_making": "The film is modelled by 8 cubic, periodic and stoichiometric cells of 168 atoms, with no surface and no hydrogen of their own. A learned potential cooled each from a melt, at 30 K/ps from 1,900 to 700 K, at no pressure. Most compositions were cooled more slowly, but those like this one then tend to crystallise. r²SCAN relaxed the cells to zero pressure, though a cube keeps a shear stress of about 1 GPa, and aged them: it put a vacancy (neutral, and +2) or a proton at each O, or a hydride beside each metal atom, relaxed, undid that and relaxed again, and kept any form that was over 0.04 eV lower with no O–O or metal–metal bond. A wider search can still find lower ones. A sputtered or ALD film isn't made so, and its structure may differ.", "known_errors": "At three sites in r²SCAN with a whole hole, a 3×3×3 mesh in place of the four k-points changed the cross-section by 1% on average, and moved the edge and peaks by at most 0.1 eV, though a faint peak can come or go. No larger cell was tried, and no second code has repeated a spectrum.", "lab_check": "Six measured peaks of crystalline β-Ga₂O₃, In₂O₃ and Mg(OH)₂ were compared with our nearest ones. On the scale that we had fixed beforehand, from the highest peaks of ZnO and MgO, r²SCAN's with a whole hole were 1.0 eV off on average, or 30% of the peaks' spacing, which misses our bar of 15%. That matched different peaks of MgO, so after seeing the spectra we set the scale here on ZnO alone. On it the miss is 0.5 eV (15%) with a whole hole in either functional, which is no fresh test. Half a hole does as well on the oxides, but gives no separate first peak in the hydroxide. The heights weren't checked, and we found no measured spectrum of a film like these or of a defect.", "series": "O K edges: oxygen vacancies in amorphous In–Zn oxide (In:Zn = 2:1)", "cell": {"name": "cell 4, site 160", "atoms_with_no_defect": "In48 Zn24 O96", "side_Å": 13.02, "film's_density_g/cm³": 6.48}, "charge": "+2", "metals_about_the_vacant_site_in_the_perfect_film": "In4Zn", "atoms_within_4_Å_of_the_defect_or_described_below,_by_their_numbers_in_this_cell,_xyz_in_Å": "the vacant site: 0.00 0.00 0.00; O 143: -0.44 1.24 1.17; Zn 51: -0.89 -0.12 -2.13; In 35: 0.17 -2.35 0.27; In 47: -2.20 0.21 1.01; In 38: 0.20 2.48 -0.33; O 102: -0.27 -1.94 -1.65; O 110: 0.35 1.43 -2.15; O 77: -1.65 -1.74 1.15; In 19: 2.43 0.21 1.31; O 94: -2.62 0.47 -1.27; O 93: 1.94 -1.89 1.26; O 145: 2.95 0.01 -0.72; O 108: 1.99 2.26 0.91; O 137: 1.36 0.23 3.16; In 2: 2.50 0.96 -2.46; In 10: 0.71 2.33 2.78; O 119: -1.83 3.36 -0.57", "about_this_form": ["The film doesn't go back once this defect is undone, so its changes include a lasting rearrangement."], "O": "atom 145", "is": "the most changed O within 4 Å", "neighbours_(and_how_many_O_each_metal_has)": "In at 2.04 Å (5 O), In at 2.10 Å (5 O), In at 2.10 Å (5 O)", "from_the_defect_Å": 3.03, "in_the_perfect_film": "Zn at 2.07 Å (4 O), In at 2.12 Å (5 O), In at 2.14 Å (6 O), In at 2.15 Å (5 O)", "moved_from_there_Å": 0.31, "initial-state_shift_in_r²SCAN_eV": -0.24, "of_which_the_change_from_the_perfect_film_eV": -0.53, "absorption_in_the_perfect_film": {"cross-section_in_Mb_at_every_0.5_eV_from_528_eV": {"r²SCAN, whole hole": "0.00 0.00 0.00 0.00 0.00 0.02 0.08 0.20 0.45 0.75 0.87 0.78 0.71 0.66 0.67 0.62 0.52 0.55 0.67 0.80 0.87 0.81 0.73 0.72 0.68 0.66 0.67 0.65 0.62 0.52 0.41 0.33 0.27 0.24 0.23 0.23 0.22 0.22 0.24 0.29 0.34", "r²SCAN, half a hole": "0.00 0.00 0.00 0.00 0.02 0.05 0.13 0.28 0.50 0.73 0.94 0.94 0.77 0.71 0.67 0.57 0.54 0.63 0.79 0.94 0.95 0.87 0.86 0.86 0.85 0.87 0.90 0.90 0.80 0.66 0.52 0.41 0.33 0.31 0.30 0.27 0.24 0.26 0.30 0.35 0.39", "LAK, whole hole": "0.00 0.00 0.00 0.00 0.01 0.03 0.09 0.24 0.49 0.77 0.80 0.69 0.65 0.64 0.66 0.61 0.52 0.54 0.64 0.78 0.84 0.78 0.70 0.68 0.65 0.63 0.63 0.63 0.60 0.53 0.42 0.34 0.27 0.24 0.23 0.23 0.22 0.22 0.25 0.30 0.34"}, "peaks_in_eV_(and_Mb)": {"r²SCAN, whole hole": "532.9 (0.87), 538.0 (0.87)", "r²SCAN, half a hole": "533.2 (0.97), 537.7 (0.97), 541.3 (0.91)", "LAK, whole hole": "532.8 (0.82), 538.0 (0.84)"}, "edge_eV": {"r²SCAN, whole hole": 531.62, "r²SCAN, half a hole": 531.43, "LAK, whole hole": 531.54}, "mean_energy_eV": {"r²SCAN, whole hole": 538.37, "r²SCAN, half a hole": 538.58, "LAK, whole hole": 538.38}}, "absorption_with_the_defect": {"cross-section_in_Mb_at_every_0.5_eV_from_528_eV": {"r²SCAN, whole hole": "0.00 0.00 0.00 0.01 0.03 0.08 0.23 0.52 0.84 0.97 0.91 0.70 0.54 0.49 0.42 0.37 0.37 0.45 0.55 0.63 0.61 0.56 0.59 0.64 0.66 0.70 0.74 0.73 0.69 0.60 0.48 0.37 0.29 0.27 0.31 0.32 0.29 0.29 0.34 0.39 0.42", "r²SCAN, half a hole": "0.00 0.00 0.01 0.02 0.06 0.15 0.31 0.54 0.76 1.04 1.17 0.91 0.67 0.53 0.45 0.42 0.46 0.54 0.65 0.69 0.59 0.58 0.63 0.69 0.77 0.90 0.95 0.91 0.85 0.76 0.60 0.43 0.36 0.37 0.38 0.35 0.33 0.36 0.40 0.44 0.48", "LAK, whole hole": "0.00 0.00 0.00 0.01 0.03 0.10 0.27 0.58 0.87 0.92 0.82 0.64 0.51 0.48 0.41 0.37 0.37 0.44 0.56 0.63 0.58 0.54 0.57 0.60 0.61 0.65 0.70 0.72 0.69 0.60 0.48 0.38 0.29 0.28 0.31 0.31 0.29 0.29 0.35 0.40 0.42"}, "peaks_in_eV_(and_Mb)": {"r²SCAN, whole hole": "532.5 (0.97), 537.7 (0.64), 541.0 (0.74), 545.3 (0.32)", "r²SCAN, half a hole": "532.9 (1.18), 537.3 (0.70), 541.0 (0.95)", "LAK, whole hole": "532.3 (0.93), 537.5 (0.63), 541.5 (0.72), 545.3 (0.31)"}, "edge_eV": {"r²SCAN, whole hole": 531.04, "r²SCAN, half a hole": 530.86, "LAK, whole hole": 530.95}, "mean_energy_eV": {"r²SCAN, whole hole": 538.5, "r²SCAN, half a hole": 538.58, "LAK, whole hole": 538.51}}, "change_from_the_perfect_film_eV": {"edge": {"r²SCAN, whole hole": -0.59, "r²SCAN, half a hole": -0.57, "LAK, whole hole": -0.59}, "mean energy": {"r²SCAN, whole hole": 0.13, "r²SCAN, half a hole": 0.01, "LAK, whole hole": 0.12}}, "run_times": ["r²SCAN ground state, with core levels and field gradients, in VASP, 2 runs (167 to 168 atoms): 445 to 707 s each on 16 vCPUs (AMD EPYC).", "r²SCAN single point with a core hole, and its absorption at that density, in VASP, 2 runs (167 to 168 atoms): 2,198 to 2,215 s each on 16 vCPUs (AMD EPYC, Intel Xeon).", "r²SCAN single point with half a core hole, and its absorption at that density, in VASP, 2 runs (167 to 168 atoms): 1,920 to 1,939 s each on 16 vCPUs (AMD EPYC).", "LAK single point with a core hole, and its absorption at that density, in VASP, 2 runs (167 to 168 atoms): 2,592 to 2,652 s each on 16 vCPUs (AMD EPYC).", "LAK ground state, with core levels and field gradients, in VASP, 2 runs (167 to 168 atoms): 619 to 789 s each on 16 vCPUs (Intel Xeon)."]}